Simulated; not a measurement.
{"material": "ZrO2 with Sc on 12.5% of the cation sites and compensating vacancies on 3.12% of the O sites, as a (001) film at +2% biaxial strain", "series": ["ZrO2 with 2n Sc on cation sites and n anion vacancies, in a cell of 32 formula units, as a (001) film at +2% strain: the number n changes", "Fluorite oxides with 4 Sc on cation sites and 2 anion vacancies, in a cell of 32 formula units, as a (001) film at +2% strain: the host changes", "ZrO2 with 4 X on cation sites and 2 anion vacancies, in a cell of 32 formula units, as a (001) film at +2% strain: the element X changes", "ZrO2 with 4 Sc on cation sites and 2 anion vacancies, in a cell of 32 formula units, as a (001) film: the strain changes"], "method": "Plane-wave PAW DFT in our DFT code, with static nuclei, in a neutral periodic cell of 32 formula units, Zr28Sc4O62. Structures were searched with the learned potential PET-MAD, which also proposed the steps, and relaxed on r²SCAN+rVV10's forces at the k-point (¼, ¼, ¼). Values in r²SCAN, PBEsol and LDA are each relaxed again in that functional, on its own lattice, and HSE06's are single points on the r²SCAN+rVV10 structures. Energies, gaps and charges are taken on four k-points that include Γ, after a search for lower electronic states, which also tries spin in the main method, and in the others if the gap is narrow. A gap is between the last filled and the first empty level there, a defect's included. The smooth cutoff is centred at 570 eV, or 510 eV in HSE06. The film is a bulk cell with no surfaces, whose plane is held at this strain from the same composition's stress-free polar phase (positive is tensile). It can stretch and shear out of that plane. The polar phase's long axis is a, its polar and spacer layers alternate along b, and its polar axis is c. Space groups are those of the pure oxides. Each phase was tested for a plateau by relaxing its atoms further, towards 0.001 eV/Å, and then its cell if they moved, and any fall of over 0.5 meV per formula unit was kept. The cations are in one fixed quasi-random arrangement. Coordinations are Hoppe's effective ones, with their weighted bond lengths. PET-MAD tried each compensating vacancy or guest anion on each site in turn, separately in each stress-free phase. With several such vacancies that reaches only a few of their arrangements, so a phase's lowest one may lie several to tens of meV per formula unit under the one that is given. The search for the tetragonal phase leans against forms in which Hf and Zr lose their eighth bond, and of two searches for a sevenfold phase, one that keeps it whole is preferred to one that half collapses. Each rival phase is clamped to the same plane, in the lowest of the orientations that fit it best. The polar phase has the film's named orientation, and is listed again in its own lowest one, which is the fair match for its rivals. Lattices are in the first one's axes. The orientations that are tried follow the pure phase's shape and symmetry, so with dopants or vacancies an untried one can lie lower. The other methods keep the main one's orientations, which needn't be their lowest, as the functionals differ in how far they favour a denser one. A phase that wasn't found may last in an orientation that fits less well. Two cells' levels are lined up by the mean electrostatic potential at their O atoms. There is no vibrational, surface or interface energy.", "known_errors": ["The checks against measurements give mean differences, for r²SCAN+rVV10 unless another method is named. Our marks were set beforehand. A value's is in brackets, and changes between compositions or stresses have to be within 50% of their size, with 80% going the right way.", "The polar phase's lattice constants, against measured ones of HfO2 with Ce, Y or Zr and of ZrO2: 0.6% off on 16 values (mark 1%). This met our marks.", "The HSE06 gap, against a film of Hf0.5Zr0.5O2: 6% too high on 1 value (mark 10%). This met our marks.", "The tetragonal phase's energy over the monoclinic's at 0 K, against the heats of that change in hot HfO2 and ZrO2: 28% too high on 2 values (mark 30%); the change is 98% off. This missed our marks.", "Whether the dopants with which one lab found a high remanent polarisation (Y, La, Sr, Ba, Nd, Sm and Er) favour polar over monoclinic HfO2, at 6.25%, more than those with a low one (Al, Ga, In, Mg, Co and Ni): 42 of 42 pairs go the right way. This met our marks. The order within either group wasn't tested.", "Which way HfO2's phases move with more Y, Sr, Ba, Mg or Ce, against experiment: 5 of 6 go the right way. This met our marks. The wrong one is Mg's.", "Other dopants weren't checked, nor the effects of vacancies or strain.", "VASP's r²SCAN+rVV10 differs by 6% on 23 energies (of 36 meV per formula unit on average).", "In undoped crystals, on 33 energies (of 47 meV per formula unit on average), the differences from the RPA are 6% for r²SCAN+rVV10, 33% for r²SCAN, 13% for PBEsol, 35% for LDA and 50% for HSE06.", "A doped cell's stress-free phases are searched twice, the second time harder. So a lower form may remain.", "Another quasi-random arrangement of the dopants changed 84 energies between phases by 24% on average, and 28 meV per formula unit at most."], "doubts": ["Some of these results are doubtful; see the notes after them."], "energy_over_the_polar_phase_meV_per_formula_unit": {"monoclinic (P2₁/c)": {"r²SCAN+rVV10": -60.7, "r²SCAN": -75.8, "PBEsol": -75.2, "LDA": -60.1, "HSE06": -91.2, "methods_agree_on_the_sign": "yes"}, "antipolar orthorhombic (Pbca)": {"r²SCAN+rVV10": -13.6, "r²SCAN": -8.9, "PBEsol": -11.0, "LDA": -13.4, "HSE06": -6.6, "methods_agree_on_the_sign": "yes"}, "tetragonal (P4₂/nmc)": {"r²SCAN+rVV10": -25.7, "r²SCAN": -37.9, "LDA": -25.7, "HSE06": -48.8, "methods_agree_on_the_sign": "yes among these, but there is no value in PBEsol"}, "best-oriented polar": {"r²SCAN+rVV10": -14.1, "r²SCAN": -13.6, "PBEsol": -12.9, "LDA": -12.9, "HSE06": -14.0, "methods_agree_on_the_sign": "yes"}}, "lowest_of_these": {"r²SCAN+rVV10": "monoclinic", "r²SCAN": "monoclinic", "PBEsol": "monoclinic", "LDA": "monoclinic", "HSE06": "monoclinic"}, "changes": {"from": "ZrO2 with Sc on 12.5% of the cation sites and compensating vacancies on 3.12% of the O sites, as a (001) film at 0% biaxial strain", "the monoclinic (P2₁/c) phase's energy over that of the polar phase in the film's named orientation, in meV per formula unit": {"r²SCAN+rVV10": -39.0, "r²SCAN": -40.2, "PBEsol": -38.2, "LDA": -39.0, "HSE06": -44.7, "methods_agree_on_the_sign": "yes"}, "the antipolar orthorhombic (Pbca) phase's energy over that of the polar phase in the film's named orientation, in meV per formula unit": {"r²SCAN+rVV10": -10.6, "r²SCAN": -9.4, "PBEsol": -10.3, "LDA": -13.0, "HSE06": -10.0, "methods_agree_on_the_sign": "yes"}, "the tetragonal (P4₂/nmc) phase's energy over that of the polar phase in the film's named orientation, in meV per formula unit": {"r²SCAN+rVV10": -18.8, "r²SCAN": -35.9, "LDA": -4.2, "HSE06": -48.5, "methods_agree_on_the_sign": "yes among these, but there is no value in PBEsol"}, "the best-oriented polar phase's energy over that of the polar phase in the film's named orientation, in meV per formula unit": {"r²SCAN+rVV10": -14.1, "r²SCAN": -13.6, "PBEsol": -12.9, "LDA": -12.9, "HSE06": -14.0, "methods_agree_on_the_sign": "yes"}, "the polar phase's gap, in eV": {"r²SCAN+rVV10": -0.04, "r²SCAN": -0.02, "PBEsol": -0.03, "LDA": -0.13, "HSE06": -0.04, "methods_agree_on_the_sign": "too close to tell"}, "the polar phase's last filled and first empty levels, in eV": {"HSE06": [-0.07, -0.11]}}, "phases": {"polar orthorhombic (Pca2₁)": {"search": "PET-MAD relaxed 17 starts, of which 17 kept this phase, and r²SCAN+rVV10 refined 1.", "r²SCAN+rVV10": {"a_b_c_A": [5.336, 5.165, 5.046], "angles_deg": [89.7, 90.1, 90.0], "volume_per_cation_site_A3": 34.77, "by_element": {"Sc": {"coordination": 6.0, "bond_A": 2.143, "bader_charge_e": 2.12}, "Zr": {"coordination": 6.4, "bond_A": 2.148, "bader_charge_e": 2.68}, "O": {"coordination": 3.3, "bond_A": 2.149, "bader_charge_e": -1.35}}, "mean_anion_shifts_from_fluorite_A": {"tetragonal_along_a": 0.341, "polar_along_c": 0.206, "antipolar_along_c": 0.213}, "mean_stress_in_the_plane_GPa": 7.4, "rms_shift_from_the_pure_phase_A": 0.19}, "r²SCAN": {"a_b_c_A": [5.356, 5.175, 5.062], "angles_deg": [89.7, 90.3, 90.0]}, "PBEsol": {"a_b_c_A": [5.323, 5.154, 5.032], "angles_deg": [89.6, 90.1, 90.0]}, "LDA": {"a_b_c_A": [5.251, 5.125, 4.992], "angles_deg": [89.6, 89.9, 90.0]}, "gap_eV": {"r²SCAN+rVV10": 4.01, "r²SCAN": 4.06, "PBEsol": 3.57, "LDA": 3.54, "HSE06": 5.14}, "lowest_sites_found": [{"what": "anion vacancy", "bonded_sites": ["Sc", "Zr", "Zr"], "nearest_dopant_A": 2.1, "nearest_vacancy_A": 5.9}, {"what": "anion vacancy", "bonded_sites": ["Sc", "Zr", "Zr"], "nearest_dopant_A": 2.2, "nearest_vacancy_A": 5.9}]}, "monoclinic (P2₁/c)": {"search": "PET-MAD relaxed 20 starts, of which 20 kept this phase, and r²SCAN+rVV10 refined 2.", "r²SCAN+rVV10": {"a_b_c_A": [5.336, 5.165, 5.162], "angles_deg": [89.4, 99.5, 90.0], "volume_per_cation_site_A3": 35.08, "by_element": {"Sc": {"coordination": 6.1, "bond_A": 2.122, "bader_charge_e": 2.11}, "Zr": {"coordination": 6.5, "bond_A": 2.133, "bader_charge_e": 2.68}, "O": {"coordination": 3.4, "bond_A": 2.134, "bader_charge_e": -1.34}}, "mean_stress_in_the_plane_GPa": -0.1}, "r²SCAN": {"a_b_c_A": [5.356, 5.175, 5.174], "angles_deg": [89.4, 99.6, 90.0]}, "PBEsol": {"a_b_c_A": [5.323, 5.154, 5.154], "angles_deg": [89.4, 99.8, 90.0]}, "LDA": {"a_b_c_A": [5.251, 5.125, 5.116], "angles_deg": [89.5, 99.8, 90.0]}, "gap_eV": {"r²SCAN+rVV10": 3.82, "r²SCAN": 3.89, "PBEsol": 3.42, "LDA": 3.38, "HSE06": 4.92}, "last_filled_and_first_empty_levels'_shifts_from_the_polar_phase_eV": {"HSE06": [0.12, -0.1]}, "lowest_sites_found": [{"what": "anion vacancy", "bonded_sites": ["Sc", "Zr", "Zr"], "nearest_dopant_A": 2.0, "nearest_vacancy_A": 3.9}, {"what": "anion vacancy", "bonded_sites": ["Sc", "Zr", "Zr"], "nearest_dopant_A": 2.1, "nearest_vacancy_A": 3.9}]}, "antipolar orthorhombic (Pbca)": {"search": "PET-MAD relaxed 18 starts, of which 18 kept this phase, and r²SCAN+rVV10 refined 1.", "r²SCAN+rVV10": {"a_b_c_A": [5.336, 5.165, 4.975], "angles_deg": [90.0, 90.7, 90.0], "volume_per_cation_site_A3": 34.28, "by_element": {"Sc": {"coordination": 6.3, "bond_A": 2.155, "bader_charge_e": 2.13}, "Zr": {"coordination": 6.6, "bond_A": 2.149, "bader_charge_e": 2.68}, "O": {"coordination": 3.4, "bond_A": 2.149, "bader_charge_e": -1.35}}, "mean_stress_in_the_plane_GPa": 5.7}, "r²SCAN": {"a_b_c_A": [5.356, 5.175, 4.989], "angles_deg": [89.8, 90.8, 90.0]}, "PBEsol": {"a_b_c_A": [5.323, 5.154, 4.964], "angles_deg": [89.9, 90.7, 90.0]}, "LDA": {"a_b_c_A": [5.251, 5.125, 4.932], "angles_deg": [90.3, 90.6, 90.0]}, "gap_eV": {"r²SCAN+rVV10": 4.06, "r²SCAN": 4.13, "PBEsol": 3.59, "LDA": 3.6, "HSE06": 5.18}, "last_filled_and_first_empty_levels'_shifts_from_the_polar_phase_eV": {"HSE06": [-0.08, -0.04]}, "lowest_sites_found": [{"what": "anion vacancy", "bonded_sites": ["Sc", "Zr", "Zr"], "nearest_dopant_A": 2.2, "nearest_vacancy_A": 4.7}, {"what": "anion vacancy", "bonded_sites": ["Sc", "Zr", "Zr"], "nearest_dopant_A": 2.0, "nearest_vacancy_A": 4.7}]}, "tetragonal (P4₂/nmc)": {"search": "PET-MAD relaxed 17 starts, of which 17 kept this phase, and r²SCAN+rVV10 refined 1.", "r²SCAN+rVV10": {"a_b_c_A": [5.336, 5.165, 5.123], "angles_deg": [90.0, 81.8, 90.0], "volume_per_cation_site_A3": 34.95, "by_element": {"Sc": {"coordination": 6.0, "bond_A": 2.121, "bader_charge_e": 2.1}, "Zr": {"coordination": 6.4, "bond_A": 2.132, "bader_charge_e": 2.67}, "O": {"coordination": 3.3, "bond_A": 2.134, "bader_charge_e": -1.34}}, "mean_stress_in_the_plane_GPa": 1.5, "rms_shift_from_the_pure_phase_A": 0.38, "share_of_Hf_and_Zr_with_eight_bonds_of_those_that_vacancies_allow": 0.0}, "r²SCAN": {"a_b_c_A": [5.356, 5.175, 5.145], "angles_deg": [90.0, 81.4, 90.0]}, "LDA": {"a_b_c_A": [5.251, 5.125, 5.076], "angles_deg": [90.0, 81.7, 90.0]}, "gap_eV": {"r²SCAN+rVV10": 4.21, "r²SCAN": 4.27, "LDA": 3.75, "HSE06": 5.36}, "last_filled_and_first_empty_levels'_shifts_from_the_polar_phase_eV": {"HSE06": [-0.1, 0.12]}, "lowest_sites_found": [{"what": "anion vacancy", "bonded_sites": ["Sc", "Zr", "Zr"], "nearest_dopant_A": 2.2, "nearest_vacancy_A": 6.1}, {"what": "anion vacancy", "bonded_sites": ["Sc", "Sc", "Zr"], "nearest_dopant_A": 2.0, "nearest_vacancy_A": 6.1}]}, "best-oriented polar": {"search": "PET-MAD relaxed 18 starts, of which 18 kept this phase, and r²SCAN+rVV10 refined 2.", "r²SCAN+rVV10": {"a_b_c_A": [5.336, 5.165, 5.008], "angles_deg": [89.6, 90.1, 90.0], "volume_per_cation_site_A3": 34.51, "by_element": {"Sc": {"coordination": 6.0, "bond_A": 2.139, "bader_charge_e": 2.12}, "Zr": {"coordination": 6.4, "bond_A": 2.145, "bader_charge_e": 2.68}, "O": {"coordination": 3.3, "bond_A": 2.146, "bader_charge_e": -1.35}}, "mean_stress_in_the_plane_GPa": 5.3}, "r²SCAN": {"a_b_c_A": [5.356, 5.175, 5.021], "angles_deg": [89.6, 90.1, 90.0]}, "PBEsol": {"a_b_c_A": [5.323, 5.154, 4.995], "angles_deg": [89.6, 90.1, 90.0]}, "LDA": {"a_b_c_A": [5.251, 5.125, 4.961], "angles_deg": [89.6, 90.1, 90.0]}, "gap_eV": {"r²SCAN+rVV10": 4.02, "r²SCAN": 4.06, "PBEsol": 3.58, "LDA": 3.57, "HSE06": 5.15}, "last_filled_and_first_empty_levels'_shifts_from_the_polar_phase_eV": {"HSE06": [-0.01, 0.01]}}, "non-polar orthorhombic (Pbcn)": {"not_found": "It wasn't found without stress, so it wasn't tried as a film."}}, "r²SCAN+rVV10_structure_of_the_polar_phase": {"cell_A": [[10.673, 0.0, 0.0], [0.0, 10.331, 0.0], [-0.01, 0.058, 10.092]], "fractional_positions": {"Sc": "0.0193 0.0048 0.0014; 0.2215 0.5223 0.2715; 0.5127 0.5085 0.4962; 0.4897 0.7281 0.7273", "Zr": "0.0140 0.0086 0.4950; 0.9868 0.2434 0.2461; 0.9852 0.2383 0.7468; 0.0145 0.5011 0.0039; 0.0100 0.5027 0.5052; 0.9823 0.7434 0.2470; 0.9848 0.7449 0.7523; 0.2396 0.0071 0.2498; 0.2352 0.0024 0.7424; 0.2604 0.2331 0.9812; 0.2641 0.2441 0.4975; 0.2385 0.5087 0.7490; 0.2467 0.7365 0.0061; 0.2623 0.7431 0.5031; 0.5199 0.0315 0.0234; 0.5133 0.9995 0.5059; 0.5104 0.2539 0.2737; 0.4894 0.2463 0.7476; 0.5119 0.5154 0.9916; 0.4850 0.7410 0.2479; 0.7438 0.0010 0.2543; 0.7314 0.0024 0.7548; 0.7696 0.2450 0.9963; 0.7649 0.2408 0.5008; 0.7310 0.5103 0.2442; 0.7343 0.5081 0.7467; 0.7639 0.7436 0.9920; 0.7634 0.7400 0.4993", "O": "0.1514 0.1372 0.1211; 0.1136 0.1405 0.3694; 0.1369 0.1389 0.6193; 0.1182 0.1404 0.8692; 0.0873 0.3964 0.1707; 0.1725 0.4059 0.4310; 0.0703 0.4062 0.6797; 0.1865 0.4077 0.9278; 0.1300 0.6420 0.1315; 0.1036 0.6407 0.3811; 0.1383 0.6418 0.6304; 0.1060 0.6342 0.8796; 0.0809 0.8976 0.1686; 0.1808 0.9060 0.4167; 0.0715 0.9027 0.6644; 0.1833 0.8943 0.9073; 0.3992 0.1671 0.1249; 0.3658 0.1133 0.3723; 0.3902 0.1135 0.6247; 0.3674 0.0919 0.8812; 0.4106 0.3600 0.4021; 0.3174 0.3404 0.6746; 0.4241 0.3536 0.9161; 0.3835 0.6131 0.1210; 0.3537 0.6278 0.3682; 0.3830 0.6006 0.6186; 0.3602 0.6379 0.8715; 0.3420 0.8743 0.1290; 0.4264 0.8515 0.4119; 0.3286 0.8483 0.6671; 0.6494 0.1419 0.1331; 0.6172 0.1329 0.3856; 0.6411 0.1387 0.6334; 0.6116 0.1500 0.8853; 0.5614 0.4103 0.1622; 0.6653 0.3851 0.3996; 0.5723 0.3995 0.6642; 0.6805 0.4084 0.9202; 0.6349 0.6454 0.1184; 0.6095 0.6389 0.3678; 0.6381 0.6345 0.6166; 0.6105 0.6433 0.8668; 0.5723 0.9146 0.1828; 0.6815 0.9023 0.4260; 0.5705 0.9017 0.6732; 0.6574 0.9060 0.9289; 0.8963 0.1108 0.1235; 0.8639 0.1110 0.3747; 0.8894 0.1080 0.6223; 0.8584 0.1130 0.8705; 0.8249 0.3507 0.1675; 0.9265 0.3443 0.4208; 0.8230 0.3480 0.6677; 0.9343 0.3422 0.9215; 0.8854 0.6087 0.1231; 0.8556 0.6061 0.3747; 0.8888 0.6131 0.6257; 0.8591 0.6088 0.8734; 0.8197 0.8425 0.1696; 0.9276 0.8474 0.4175; 0.8179 0.8434 0.6755; 0.9235 0.8477 0.9208"}}, "notes_on_the_results": {"doubts": ["The cell that is listed as the polar phase is strongly distorted, and lies 25% of the way to the tetragonal phase. The other energies count from it.", "The cell that is listed as tetragonal is so only on average. It has distorted with the cell's own period, and only 0% of the Hf and Zr that could have eight bonds keep them. An undistorted tetragonal phase would lie higher.", "In PBEsol, the tetragonal phase distorted past our own limits for counting it as that phase. It ended 0.41 Å rms from the pure tetragonal phase, with 8 atoms over 0.7 Å from its sites, and 30% of the way to the antipolar phase."]}, "run_times": ["one phase's search with PET-MAD, and its r²SCAN+rVV10 relaxations in our DFT code, 4 runs (94 atoms): 1,058 to 1,535 s each on 4 vCPUs (AMD EPYC).", "one phase's search with PET-MAD, and its r²SCAN+rVV10 relaxations in our DFT code, 6 runs (94 atoms): 1,064 to 2,998 s each on 8 vCPUs (AMD EPYC).", "tighter r²SCAN+rVV10 relaxations of the phases in our DFT code, 6 runs (94 atoms): 44 to 320 s each on 8 vCPUs (AMD EPYC 9755, Intel Xeon).", "one phase's r²SCAN+rVV10 relaxations in our DFT code as a clamped film, with starts and steps from PET-MAD, 5 runs (94 atoms): 191 to 313 s each on 8 vCPUs (AMD EPYC, AMD EPYC 9755, Intel Xeon).", "r²SCAN+rVV10 single points in our DFT code, with a search for lower electronic states and Bader charges (94 atoms): 1,472 s on 8 vCPUs (AMD EPYC 9755).", "the phases, bands and saddle relaxed again in r²SCAN, in our DFT code, with steps from PET-MAD (94 atoms): 2,994 s on 8 vCPUs (AMD EPYC 9755).", "tighter r²SCAN relaxations of the phases in our DFT code (94 atoms): 226 s on 8 vCPUs (AMD EPYC 9755).", "r²SCAN single points in our DFT code, with a search for lower electronic states (94 atoms): 575 s on 8 vCPUs (AMD EPYC 9755).", "the phases, bands and saddle relaxed again in PBEsol, in our DFT code, with steps from PET-MAD (94 atoms): 2,195 s on 8 vCPUs (AMD EPYC 9755).", "tighter PBEsol relaxations of the phases in our DFT code (94 atoms): 147 s on 8 vCPUs (AMD EPYC 9755).", "PBEsol single points in our DFT code, with a search for lower electronic states (94 atoms): 180 s on 8 vCPUs (AMD EPYC 9755).", "the phases, bands and saddle relaxed again in LDA, in our DFT code, with steps from PET-MAD (94 atoms): 1,154 s on 8 vCPUs (AMD EPYC 9755).", "tighter LDA relaxations of the phases in our DFT code (94 atoms): 201 s on 8 vCPUs (AMD EPYC 9755).", "LDA single points in our DFT code, with a search for lower electronic states (94 atoms): 183 s on 8 vCPUs (AMD EPYC 9755).", "HSE06 single points in our DFT code, with a search for lower electronic states (94 atoms): 59 s on one H100."]}